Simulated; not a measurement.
{"formula": "Ca2MnAlSe5", "space_group": "Cmc2_1", "property": "orbital make-up of the electronic states", "method": {"name": "r²SCAN, with Löwdin's projections of the states", "program": "our DFT code", "known_error": "In our tests on 61 crystals, our DFT code and VASP agreed within 0.05 eV on a centre and 1 point on a share nine times in ten, but another choice of orbitals often changes a share by 10 to 60% of itself, and typically moves a centre by 0.1 eV, or by 0.3 for an early metal's d and 0.7 for a metal's p."}, "notes": ["Our DFT code projects the states on free atoms' orbitals, made orthogonal by Löwdin's method, and our own script averages over energy, so counts and shares are approximate.", "A shell's centre is the mean energy of the middle 80% of its filled states, over all its element's atoms, and its marks are the means around their 10% and 90% points. Its count includes its share of the bonds, so a formally empty shell has one too.", "Energies are from the Fermi level, and states are counted down to −12 eV, or −17 for Al 3p and Se 4p. A shell may have gaps between its marks, so its centre is a mean and needn't be a level. Weight in a distant band can pull a mark far out, and the centre too.", "Densities of states are of both spins, and are converged to about 5%, except beside narrow peaks and in dips. Those at the Fermi level are averaged over about 0.1 eV, so beside a steep edge they take in its tail.", "The rest of the states lies in shells that aren't named, such as most elements' outer s, or in no orbital, as between the atoms. Most metals' empty p shells aren't projected on, so their neighbours' counts and shares take in part of that weight.", "The empty d shell of Ca is projected on for the shares, and not for the counts.", "The d shell of Ca is wide enough to take in part of the neighbours' states, so its weight at the Fermi level can be too high.", "These states are calculated without spin–orbit coupling, which would split Se 4p.", "The remaining notes are on the crystal's structure and ground state.", "Without a U, r²SCAN can turn an insulating sulfide or selenide with moments into a metal, as r²SCAN did GaV₄S₈ in our tests, though most such metals had no gap in HSE06 either.", "r²SCAN can give a metal moments that are too large, or that the real one lacks, and can choose the wrong order."], "values": {"filled_shells": {"Mn 3d": {"electrons_per_atom": 5.3, "centre_eV": -3.34, "lower_mark_eV": -4.3, "upper_mark_eV": -1.6}, "Al 3p": {"electrons_per_atom": 1.7, "centre_eV": null, "lower_mark_eV": null, "upper_mark_eV": -2.5}, "Se 4p": {"electrons_per_atom": 5.0, "centre_eV": -2.72, "lower_mark_eV": -4.8, "upper_mark_eV": -1.2}}, "states_at_the_fermi_level_per_eV_per_atom": 0.19, "mean_states_per_eV_per_atom_in_ranges_from_the_fermi_level": {"−1.5 to 0 eV": 0.36, "−0.3 to 0 eV": 0.22, "0 to 0.3 eV": 0.18, "0 to 1.5 eV": 0.075}, "shares_at_the_fermi_level_percent": {"Se 4p": 71, "Mn 3d": 21, "Ca 3d": 3, "Al 3p": 1, "the rest": 4}, "states_at_the_fermi_level_per_eV_per_atom_of_its_element": {"Ca 3d": 0.028, "Mn 3d": 0.35, "Al 3p": 0.015, "Se 4p": 0.24}}, "structure": {"cell": {"a": 3.89, "b": 17.545, "c": 12.613}, "sites": [["Ca", "4a", 0, 0.0999, 0], ["Ca", "4a", 0, 0.1263, 0.3391], ["Mn", "4a", 0, 0.2238, 0.6092], ["Al", "4a", 0, 0.4284, 0.2123], ["Se", "4a", 0, 0.0581, 0.6011], ["Se", "4a", 0, 0.2704, 0.9708], ["Se", "4a", 0, 0.2938, 0.2447], ["Se", "4a", 0, 0.3673, 0.6599], ["Se", "4a", 0, 0.4924, 0.3751]], "relaxed_in": "r²SCAN", "starting_structure": "a calculated one from the Alexandria database"}, "ground_state": {"method": "r²SCAN", "program": "our DFT code", "energy_above_hull_meV_per_atom": 70, "magnetic_order": "ferromagnetic"}, "notes_on_the_results": {"notes": ["Part of Al 3p lies far down, among the s bands, which pull its lower mark down to −13.4 eV, and can pull its centre too, which comes out at −6.83 eV, so neither is given as a value.", "Within 1.5 eV of the Fermi level the density of states, per eV and atom and averaged over about 0.1 eV, is highest (0.94) at the lower end of that range. Unaveraged, it is under 0.002, as in a gap or a very light band, from about +0.77 to +1.47 eV."]}, "run_times": {"this_property": ["Our DFT code, r²SCAN single point with density of states, 2 runs (18 atoms, 243 k-points, 1,734-point k-mesh for the density of states, spin-polarised): 8.1 to 8.6 min each on 16 vCPUs (AMD EPYC).", "Of these, the runs added for the analysis of the shells (methods run: r²SCAN) used 2.3 vCPU-hours.", "Of these, the runs added for the analysis of the Fermi level (methods run: r²SCAN) used 2.2 vCPU-hours.", "A calculation may also rest on runs that weren't added for it."]}}